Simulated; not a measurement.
{"formula": "Pb4Bi2S7", "space_group": "R-3m", "property": "effective masses", "method": {"name": "r²SCAN+rVV10 without spin–orbit coupling or phonons, as the bare bands' conductivity masses, averaged over each edge's carriers at 300 K", "program": "The DFT code and BoltzTraP2 26.3.1"}, "notes": ["A carrier's mass is the harmonic mean over directions.", "The distance to the next band is the least at one k-point, among the states within 0.1 eV of the edge.", "Spin–orbit coupling on its heavy atoms can change the masses markedly.", "Values are capped at 50 mₑ. A heavier mass is only rough, and the interpolation's noise can make it far too light.", "The remaining notes are on the crystal's structure and ground state.", "The ground state's two gaps alone don't show whether spin–orbit coupling has inverted the bands.", "Without spin–orbit coupling, the gap in r²SCAN+rVV10 of a compound of Pb, Bi or Po can be far wider than the real one, as it is in PbTe and Bi₂Te₃.", "With spin–orbit coupling a gap in r²SCAN+rVV10 is usually too narrow, unless the bands are inverted, so it needn't be nearer the real one than the gap without."], "caution": "Some of these results are doubtful; see the notes after them.", "values": {"electron_mass_mₑ": 0.31, "electron_masses_by_direction_mₑ": {"in the ab plane": 0.21, "along c": "over 50"}, "electron_density_of_states_mass_mₑ": 0.51, "effective_density_of_conduction_states_at_300_K_per_cm3": 9.2e+18, "conduction_bottom_at": "Γ", "distance_to_the_next_conduction_band_eV": 0.17, "hole_mass_mₑ": 0.81, "hole_masses_by_direction_mₑ": {"in the ab plane": 0.55, "along c": 22}, "hole_density_of_states_mass_mₑ": 1.2, "effective_density_of_valence_states_at_300_K_per_cm3": 3.5e+19, "valence_top_at": "Γ", "distance_to_the_next_valence_band_eV": 0.33}, "structure": {"cell": {"a": 4.122, "c": 69.264}, "sites": [["Pb", "6c", 0, 0, 0.076], ["Pb", "6c", 0, 0, 0.308], ["Bi", "6c", 0, 0, 0.4609], ["S", "3a", 0, 0, 0], ["S", "6c", 0, 0, 0.1472], ["S", "6c", 0, 0, 0.2322], ["S", "6c", 0, 0, 0.3839]], "relaxed_in": "r²SCAN+rVV10", "starting_structure": "a calculated one, made by putting other elements into a structure from the Materials Project or the Crystallography Open Database and relaxing it with the learned potential PET-OMat"}, "ground_state": {"method": "r²SCAN+rVV10", "program": "dft", "energy_above_hull_meV_per_atom": 18, "magnetic_order": "none"}, "notes_on_the_results": {"notes": ["Electrons, whose edge lies at Γ: 0.21 mₑ in the ab plane and over 430 along c, with a harmonic mean of 0.31. Their density-of-states mass, with all bands and valleys, is 0.51 mₑ. At the edge's own wavevector, the next band lies 0.31 eV higher. Among the states within 0.1 eV of the edge, that vertical distance falls to about 0.17 eV.", "Spin–orbit coupling may invert these bands, which would make these masses false."], "on_the_method": {"known_error": "Spin–orbit coupling takes much of this crystal's gap, so these masses can be far off, which our tests don't cover."}}, "run_times": {"this_property": ["r²SCAN+rVV10 single point with band energies, 6 runs (13 atoms, 100 k-points): from 6 s (bands at 24 k-points) to 61 s (bands at 320 k-points) on 16 vCPUs, summing to 2.4 min.", "BoltzTraP2, band interpolation and Boltzmann transport (13 atoms, 4 bands, 434 irreducible k-points): 10 s on 4 vCPUs (AMD EPYC).", "Together these used 39 vCPU-minutes."]}}